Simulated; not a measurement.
{"formula": "AgInS2", "space_group": "Pmn2_1", "property": "electric field gradients and quadrupole couplings", "method": {"name": "r²SCAN+rVV10", "program": "dft", "known_error": "In our tests on 74 crystals, 83 quadrupole couplings of various elements lay typically 10% from the measured ones, and within 25% four times in five, though small ones can be far off."}, "notes": ["The gradients are for atoms at rest. Vzz is the tensor's principal value of largest size. A coupling is the size of eQVzz/h, for the isotope's tabulated quadrupole moment Q (Stone, IAEA, INDC(NDS)-0833, 2021). A site's number counts its element's sites in the structure's order.", "Spin–orbit coupling is left out, which can move the gradients at and beside In. In our tests it moved some heavy elements' by next to nothing, and Bi's in Bi₂Se₃ by over half.", "The remaining notes are on the crystal's structure and ground state.", "r²SCAN+rVV10 puts Cu's and Ag's filled d levels too high, so such a compound's gap is typically 0.6 to 1.1 eV too narrow, and can close."], "caution": "Some of these results are doubtful; see the notes after them.", "values": {"sites": {"Ag": {"Vzz_1e21_V_per_m2": 7.11, "asymmetry": 0.01}, "In": {"Vzz_1e21_V_per_m2": -12.0, "asymmetry": 0.08, "Vzz_axis": "towards a neighbouring S", "isotope": "115In", "quadrupole_coupling_size_MHz": 225, "highest_NQR_line_MHz": 37.5}, "S1": {"Vzz_1e21_V_per_m2": -6.83, "asymmetry": 0.19, "isotope": "33S", "quadrupole_coupling_size_MHz": 11.5, "highest_NQR_line_MHz": 5.77}, "S2": {"Vzz_1e21_V_per_m2": 10.2, "asymmetry": 0.09, "isotope": "33S", "quadrupole_coupling_size_MHz": 17.1, "highest_NQR_line_MHz": 8.54}}}, "structure": {"cell": {"a": 4.116, "b": 8.256, "c": 5.773}, "sites": [["Ag", "2a", 0, 0.1149, 0], ["In", "2a", 0, 0.637, 0.0241], ["S", "2a", 0, 0.3791, 0.2643], ["S", "2a", 0, 0.8731, 0.2579]], "relaxed_in": "r²SCAN+rVV10", "starting_structure": "a calculated one from the Alexandria database"}, "ground_state": {"method": "r²SCAN+rVV10", "program": "dft", "energy_above_hull_meV_per_atom": 84, "magnetic_order": "none"}, "notes_on_the_results": {"notes": ["Among the atoms of In, Vzz lies along 2 different directions.", "By Löwdin's projections, In's p orbital along the axis of Vzz holds 0.52 electrons, and the two across it 0.49 each on average. These counts move charge from anions to cations, so they compare only between sites with like neighbours, and to about 0.03 electron. In our tests an imbalance of under 0.2 electron followed the gradient poorly.", "At Ag, S1 and S2, a coarser mesh of k-points may change the gradient by up to a quarter, or by 0.04 × 10²¹ V/m² where it is small.", "The remaining notes are on the crystal's structure and ground state.", "The crystal lies 84 meV per atom above another structure of this formula, a measured one (COD 1509402) in space group I-42d."]}, "run_times": {"this_property": ["r²SCAN+rVV10 single point with electric field gradients, 2 runs (8 atoms): 20 s (1,008 k-points) and 26 s (1,960 k-points) on 16 vCPUs (AMD EPYC).", "r²SCAN+rVV10 single point (8 atoms, 480 k-points): 14 s on 16 vCPUs (AMD EPYC).", "Together these used 16 vCPU-minutes."]}}